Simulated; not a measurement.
{"formula": "ReP3", "space_group": "Pnma", "property": "electronic permittivity and Born charges", "method": {"name": "HSE06 perturbation theory, with the ions held, on the structure from r²SCAN", "program": "dft", "known_error": "In our tests of HSE06 on 19 crystals without moments, the electronic permittivity was typically 2% from the measured one, and at worst 35% too low."}, "notes": ["The structure's stability wasn't tested in HSE06.", "The remaining notes are on the crystal's structure and ground state.", "The ground state's two gaps alone don't show whether spin–orbit coupling has inverted the bands.", "With spin–orbit coupling a gap in r²SCAN is usually too narrow, unless the bands are inverted, so it needn't be nearer the real one than the gap without."], "caution": "Some of these results are doubtful; see the notes after them.", "values": {"electronic_permittivity": null, "refractive_index": null, "principal_refractive_indices": null, "birefringence": null, "reflectance_below_the_gap": null, "electronic_polarisability_Å3_per_formula_unit": null, "electronic_permittivity_tensor": null, "born_charges_e": null}, "structure": {"cell": {"a": 15.386, "b": 3.147, "c": 5.13}, "sites": [["Re", "4c", 0.1502, 0.25, 0.1505], ["P", "4c", 0.0129, 0.25, 0.3536], ["P", "4c", 0.2934, 0.25, 0.9789], ["P", "4c", 0.3821, 0.25, 0.323]], "relaxed_in": "r²SCAN", "starting_structure": "a calculated one from the Materials Project"}, "ground_state": {"method": "r²SCAN", "program": "dft", "energy_above_hull_meV_per_atom": 13, "magnetic_order": "none"}, "notes_on_the_results": {"notes": ["The numbers that follow are only as calculated, and are too unsure to count as results. The response to a field didn't converge with the k-points of our usual mesh, and no finer one was run.", "Electronic permittivity ε∞, with the ions held: 17.18 along a, 15.91 along b and 15.60 along c, with a mean of 16.23. Well below the gap and above the vibrations, the mean gives a refractive index of 4.028, and the birefringence is 0.196.", "Born charges in e, as means over directions: Re −7.26 (principal values −8.44, −7.27 and −6.08), P1 +1.41 (principal values +0.82, +0.85 and +2.56), P2 +3.33 (principal values +2.15, +3.74 and +4.09), P3 +2.53 (principal values +1.20, +2.90 and +3.50).", "Where the gap without exact exchange is narrow or closed, as it is here, HSE06's electronic permittivity can be far off.", "Spin–orbit coupling more than halves the gap in r²SCAN, so these values, which leave it out, may be far off.", "The remaining notes are on the crystal's structure and ground state.", "In r²SCAN, a gap as narrow as this crystal's is often half the real one, or less."]}, "run_times": {"this_property": ["HSE06 single point (16 atoms, 30 k-points): 16 s on 16 vCPUs (AMD EPYC).", "HSE06 DFPT permittivity and Born charges with their ground state (16 atoms, 30 k-points): 15 min on 16 vCPUs (AMD EPYC).", "Together these used 4.1 vCPU-hours."]}}